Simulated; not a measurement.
{"formula": "V3CrPt12", "space_group": "P4/mmm", "property": "magnetic ground state among collinear orders", "method": {"name": "r²SCAN", "program": "dft", "known_error": "On metals of V to Ni other than oxides and halides in our tests, it told rightly whether a magnet has a net moment or is an antiferromagnet in 82 of 96, made strong magnets' net moments 14% too large on average, and gave moments to 13 of 22 that have no magnetic order. Its competing phases and elements may have used any of our builds. Put on one zero, their energies agreed within 0.13 meV per atom in nine of ten, but about one magnetic run in fifty ended in another state."}, "notes": ["The moments are spins alone, and a site's is that within a sphere whose radius is about 0.4 of its atom's shortest bond.", "A label such as V1 counts that element's sites, in the structure's order.", "The values with spin–orbit coupling rest on a further run, with no atom moved and the spins started along c. All the others leave it out.", "The polarisation is averaged over about 0.1 eV.", "Moments that are too large can reverse the polarisation's sign, as they do in iron.", "In our tests r²SCAN made most magnetic metals' net moments too large, a few by over half. A weak moment can be several times too large, and even a large one may not be real."], "caution": "Some of these results are doubtful; see the notes after them.", "structure": {"cell": {"a": 3.895, "c": 15.597}, "sites": [["V", "1a", 0, 0, 0], ["V", "2g", 0, 0, 0.2525], ["Cr", "1b", 0, 0, 0.5], ["Pt", "1c", 0.5, 0.5, 0], ["Pt", "1d", 0.5, 0.5, 0.5], ["Pt", "2h", 0.5, 0.5, 0.2489], ["Pt", "4i", 0, 0.5, 0.1247], ["Pt", "4i", 0, 0.5, 0.3726]], "relaxed_in": "r²SCAN", "starting_structure": "a calculated one from the Alexandria database"}, "values": {"magnetic_order": "ferromagnetic", "kind_of_order_is_decided_in_this_method": true, "net_moment_μB_per_formula_unit": 6.96, "magnetisation_T": 0.34, "site_moments_μB": {"V1": 1.64, "V2": 1.55, "Cr": 3.29, "Pt1": -0.14, "Pt2": -0.12, "Pt3": -0.15, "Pt4": -0.12, "Pt5": -0.12}, "spin_polarisation_at_fermi_level_percent": 55, "with_spin_orbit": {"sizes_of_spin_moments_μB": {"V": 1.55, "Cr": 3.28, "Pt": 0.12}, "net_spin_moment_μB_per_formula_unit": 6.87}, "without_it_on_the_same_k_points": {"sizes_of_spin_moments_μB": {"V": 1.55, "Cr": 3.28, "Pt": 0.13}, "net_spin_moment_μB_per_formula_unit": 6.74}, "list_of_orders": [{"order": "parallel spins", "energy_meV_per_magnetic_atom": 0}, {"order": "spins opposed in none of the Cr–V2 pairs at 3.86 Å, none of the V1–V1 pairs at 3.90 Å and all of the V1–V2 pairs at 3.94 Å", "energy_meV_per_magnetic_atom": 17.6}, {"order": "spins opposed in all of the Cr–V2 pairs at 3.86 Å, all of the V1–V1 pairs at 3.90 Å and all of the V1–V2 pairs at 3.94 Å", "energy_meV_per_magnetic_atom": 27}, {"order": "Cr opposed to V (spins opposed in all of the Cr–V2 pairs at 3.86 Å, none of the V1–V1 pairs at 3.90 Å and none of the V1–V2 pairs at 3.94 Å)", "energy_meV_per_magnetic_atom": 56}]}, "ground_state": {"method": "r²SCAN", "program": "dft", "energy_above_hull_meV_per_atom": 0}, "notes_on_the_results": {"notes": ["By their coarse meshes of k-points, the list's energies can be several meV off.", "This is the lowest state found from 13 collinear starts. The list's distances and energies, per V or Cr atom, are from rougher runs with fewer k-points, on the structure relaxed from parallel spins. With the two compared states relaxed and with the full k-points, the best other state lies 12.6 meV per V or Cr atom higher. The list leaves out further states, from +37 up."]}}